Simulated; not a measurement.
{"formula": "C2H5N11O2", "space_group": "P-1", "property": "Bader charges", "method": {"name": "r²SCAN+rVV10, with Bader's analysis of the density", "program": "our DFT code", "known_error": "In our tests on over 100 crystals, our DFT code's and VASP's mean charges of an element differed by 0.01 e in the median, and by about 0.3 e at most, in perchlorates, where our DFT code's match a calculation with all the electrons."}, "notes": ["Sites are numbered by element in the order of the structure's list, and are given only where an element's atoms differ by 0.05 e or more.", "A Bader charge is not an oxidation state: in a salt it's usually smaller, and in an alloy it also counts how the atoms share the space.", "Our own script averages the atoms' charges, and gives any maximum of the density on a bond between two like atoms of a non-metal or metalloid to those atoms.", "The remaining notes are on the crystal's structure and ground state.", "In a crystal of molecules, the gap in r²SCAN+rVV10 was typically 35 to 45% narrower than by G₀W₀ in our tests."], "structure": {"cell": {"a": 6.992, "b": 7.202, "c": 8.709, "alpha": 68.28, "beta": 86.98, "gamma": 78.79}, "sites": [["C", "2i", 0.028, 0.286, 0.3382], ["C", "2i", 0.4455, 0.1443, 0.8006], ["H", "2i", 0.0012, 0.7526, 0.937], ["H", "2i", 0.111, 0.9475, 0.6374], ["H", "2i", 0.2074, 0.8525, 0.8915], ["H", "2i", 0.2191, 0.5999, 0.9271], ["H", "2i", 0.3278, 0.5569, 0.2917], ["O", "2i", 0.2964, 0.883, 0.3636], ["O", "2i", 0.4909, 0.1012, 0.3093], ["N", "2i", 0.095, 0.2258, 0.4952], ["N", "2i", 0.109, 0.4356, 0.2335], ["N", "2i", 0.1129, 0.7953, 0.7041], ["N", "2i", 0.135, 0.7454, 0.8772], ["N", "2i", 0.234, 0.2075, 0.9612], ["N", "2i", 0.2224, 0.3411, 0.489], ["N", "2i", 0.2264, 0.4626, 0.3358], ["N", "2i", 0.2947, 0.0769, 0.8862], ["N", "2i", 0.3455, 0.3467, 0.9201], ["N", "2i", 0.4391, 0.9536, 0.2989], ["N", "2i", 0.4818, 0.309, 0.8184]], "relaxed_in": "r²SCAN+rVV10", "starting_structure": "a measured one from the Crystallography Open Database"}, "values": {"mean_charges_e": {"C": 1.52, "H": 0.52, "O": -0.46, "N": -0.43}, "charges_of_unlike_sites_e": {"C1": 1.56, "C2": 1.48, "N1": -0.65, "N2": -0.7, "N3": -0.85, "N4": -0.82, "N5": -0.15, "N6": -0.05, "N7": -0.31, "N8": -0.72, "N9": -0.13, "N10": 0.36, "N11": -0.71}, "mean_basin_volumes_Å3": {"C": 5.1, "H": 2.4, "O": 15.8, "N": 12.6}}, "ground_state": {"method": "r²SCAN+rVV10", "program": "our DFT code", "energy_above_hull_meV_per_atom": 477, "magnetic_order": "none"}, "notes_on_the_results": {"notes": ["The basins leave out 4% of the cell, where the density is under 0.001 electrons per bohr³."]}, "run_times": {"this_property": ["Our DFT code, r²SCAN+rVV10 single point with Bader charges (40 atoms, 100 k-points): 26 s on 16 vCPUs (AMD EPYC)."]}}